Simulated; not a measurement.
{"formula": "Cd5Te4Se", "space_group": "P3m1", "property": "Seebeck coefficient against doping and temperature", "of": {"carriers": "holes"}, "method": {"name": "Boltzmann equation at a constant relaxation time, on r²SCAN's bands with spin–orbit coupling and without rVV10", "program": "The DFT code and BoltzTraP2 26.3.1", "known_error": "In our tests on 18 doped crystals with gaps under 1 eV in r²SCAN, it missed 76 measured coefficients by 24 μV/K in the median, and nine in ten by under 100. Our checks add no k-points between the lines that a note describes, so a value can occasionally be off by several times what they show, above all where many bands cross near an edge, as in a supercell."}, "notes": ["Each mass is that of one parabolic band with as many holes and the same conductivity or Seebeck coefficient. Those are of the holes alone, and count the undoped crystal's own among them.", "While one sign of carrier conducts, the coefficient depends on how the relaxation time changes with energy, and not on its length. The second set of values has scattering in proportion to the density of states, which in doped crystals missed measurements by more, nearly always falling short, and sometimes had the wrong sign.", "Doping only moves the Fermi level in the static crystal's bands, which is crude at 10²¹ per cm³. Phonon drag and polarons are left out, and whether the crystal can be so doped or so heated isn't calculated.", "The remaining notes are on the crystal's structure and ground state.", "Without spin–orbit coupling, a narrow gap in r²SCAN+rVV10 of a compound of Sb, Te, Hg or Tl can be too wide as well as too narrow.", "With spin–orbit coupling a gap in r²SCAN+rVV10 is usually too narrow, so it needn't be nearer the real one than the gap without."], "caution": "Some of these results are doubtful; see the notes after them.", "values": {"net_doping_per_cm3": [1e+18, 1e+19, 1e+20, 1e+21], "seebeck_coefficient_microvolt_per_K": {"300 K": [327, 146, 73, 30], "600 K": [453, 274, 147, 60], "900 K": [113, 357, 207, 88]}, "seebeck_coefficient_with_scattering_by_density_of_states_microvolt_per_K": {"300 K": [285, 88, 5, 11], "600 K": [341, 176, 39, 22], "900 K": [-268, 194, 86, 34]}, "seebeck_coefficient_by_axis_microvolt_per_K": {"a": {"300 K": [327, 146, 70, 29], "600 K": [453, 272, 144, 59], "900 K": [143, 356, 205, 88]}, "c": {"300 K": [null, null, null, null], "600 K": [null, null, null, null], "900 K": [null, null, null, null]}}, "conductivity_over_relaxation_time_1e18_per_ohm_m_s": {"300 K": [0.068, 0.57, 2.9, 24], "600 K": [0.043, 0.4, 2.9, 23], "900 K": [0.068, 0.32, 2.8, 23]}, "conductivity_over_relaxation_time_by_axis_1e18_per_ohm_m_s": {"a": {"300 K": [0.1, 0.86, 4.4, 34], "600 K": [0.064, 0.59, 4.2, 33], "900 K": [0.094, 0.47, 4.0, 32]}, "c": {"300 K": [null, null, null, null], "600 K": [null, null, null, null], "900 K": [0.016, null, null, null]}}, "undoped_seebeck_coefficient_microvolt_per_K": {"300 K": -485, "600 K": -300, "900 K": -210}, "undoped_seebeck_coefficient_with_scattering_by_density_of_states_microvolt_per_K": {"300 K": -847, "600 K": -460, "900 K": -330}, "undoped_seebeck_coefficient_by_axis_microvolt_per_K": {"a": {"300 K": -336, "600 K": -257, "900 K": -195}, "c": {"300 K": -1027, "600 K": -512, "900 K": -309}}, "undoped_conductivity_over_relaxation_time_1e18_per_ohm_m_s": {"300 K": 1.4e-05, "600 K": 0.0078, "900 K": 0.083}, "undoped_conductivity_over_relaxation_time_by_axis_1e18_per_ohm_m_s": {"a": {"300 K": 1.7e-05, "600 K": 0.0098, "900 K": 0.11}, "c": {"300 K": 9.3e-06, "600 K": 0.0039, "900 K": 0.031}}, "undoped_carriers_of_each_sign_per_cm3": {"300 K": 53000000000000.0, "600 K": 4e+16, "900 K": 5.2e+17}, "fermi_level_below_the_valence_band_top_eV": {"300 K": [-0.05, 0.03, 0.15, 0.45], "600 K": [-0.16, -0.03, 0.13, 0.44], "900 K": [-0.29, -0.12, 0.08, 0.42]}, "conductivity_mass_in_electron_masses": {"300 K": [0.41, 0.49, 0.96, 1.2], "600 K": [0.66, 0.71, 0.98, 1.2], "900 K": [0.86, 0.88, 1.0, 1.2]}, "seebeck_mass_in_electron_masses": {"300 K": [0.27, 0.27, 0.54, 1.0], "600 K": [0.39, 0.41, 0.64, 1.0], "900 K": [0.56, 0.58, 0.73, 1.0]}, "highest_power_factor_over_relaxation_time_1e10_W_per_m_K2_s": {"300 K": 2.9, "600 K": 9.4, "900 K": 18}, "doping_at_that_power_factor_per_cm3": {"300 K": 4e+20, "600 K": 5e+20, "900 K": 6e+20}, "seebeck_coefficient_at_that_power_factor_microvolt_per_K": {"300 K": 56, "600 K": 90, "900 K": 110}, "with_a_coefficient_of_at_least_100_microvolt_per_K": {"highest_power_factor_over_relaxation_time_1e10_W_per_m_K2_s": {"300 K": 1.2, "600 K": 9.3}, "doping_at_that_power_factor_per_cm3": {"300 K": 8e+18, "600 K": 4e+20}, "seebeck_coefficient_at_that_power_factor_microvolt_per_K": {"300 K": 164, "600 K": 100}}, "gap_of_these_bands_eV": 0.56}, "structure": {"cell": {"a": 4.546, "c": 37.244}, "sites": [["Cd", "1a", 0, 0, 0], ["Cd", "1a", 0, 0, 0.1928], ["Cd", "1a", 0, 0, 0.3853], ["Cd", "1a", 0, 0, 0.5902], ["Cd", "1a", 0, 0, 0.795], ["Cd", "1b", "1/3", "2/3", 0.0901], ["Cd", "1b", "1/3", "2/3", 0.2829], ["Cd", "1b", "1/3", "2/3", 0.4877], ["Cd", "1b", "1/3", "2/3", 0.6926], ["Cd", "1b", "1/3", "2/3", 0.8973], ["Te", "1a", 0, 0, 0.1167], ["Te", "1a", 0, 0, 0.3096], ["Te", "1a", 0, 0, 0.5144], ["Te", "1a", 0, 0, 0.7192], ["Te", "1a", 0, 0, 0.9239], ["Te", "1b", "1/3", "2/3", 0.412], ["Te", "1b", "1/3", "2/3", 0.6168], ["Te", "1b", "1/3", "2/3", 0.8216], ["Se", "1b", "1/3", "2/3", 0.019], ["Se", "1b", "1/3", "2/3", 0.2118]], "relaxed_in": "r²SCAN+rVV10", "starting_structure": "a calculated one from the Alexandria database"}, "ground_state": {"method": "r²SCAN+rVV10", "program": "dft", "energy_above_hull_meV_per_atom": 14, "magnetic_order": "none"}, "notes_on_the_results": {"notes": ["The undoped crystal's own electrons and holes change the coefficient by 10 μV/K or more up to 10¹⁹ per cm³ at 900 K, and the second set's often at heavier doping and lower temperature too. Those values hang on the gap, and on giving electrons and holes the same relaxation time. r²SCAN usually makes a gap too narrow. HSE06 gives these bands a gap of 0.89 eV.", "The bands have a gap of 0.56 eV, against a gap of 0.82 eV without spin–orbit coupling.", "The sums count the calculated bands' states within 1.2 eV of the band edges, with BoltzTraP2's limit on the Fermi function's argument (fd._FD_XMAX) set to 60. For the second set, our script finds the mean squared velocity at each energy in bins of 0.005 meV, on up to eight randomly shifted k-meshes.", "BoltzTraP2 interpolated the bands from 104 k-points that symmetry leaves distinct, and misses further points near the edges by about 1 meV. The crystal's lattice planes lie up to 37.2 Å apart, so each k-point near a band edge was put on a line of 16 across the zone, at right angles to those planes. As a check, the sums were repeated with lines of half as many, and with a Fourier series that is smoother from one line to the next, each time with other random shifts. That changes the given tables of Seebeck coefficients and conductivities by 5% or less, with a coefficient's size taken as at least 86 μV/K and at most 500. Any that it changes by over 5%, or doesn't give, is null, as is an axis's coefficient wherever its conductivity is. So is any mass or power factor that rests on one, or itself changes by over 10%, or whose best doping isn't settled.", "The undoped values hang on the gap, and the coefficient above all on the assumption that electrons and holes have the same relaxation time. At 300 and 600 K they hold only for a perfect crystal, since a real one's defects can outnumber so few carriers.", "The values without an axis are for grains of all orientations side by side. It can conduct under 5% as well along c as it does at best, so the coefficient there is of little use, and a few carriers of the other sign can set it.", "The highest power factor is sought among the dopings of 10¹⁷ to 10²¹ per cm³ that give the coefficient the carriers' own sign, and leave the Fermi level within 0.5 eV of the gap. At 300 and 600 K its coefficient is under 100 μV/K in size, so the carriers' own conduction of heat would leave a poor thermoelectric.", "The remaining notes are on the crystal's structure and ground state.", "The ground state's band edges weren't searched for again with spin–orbit coupling, so its gap with that may be too wide."]}, "run_times": {"this_property": ["r²SCAN single point, 2 runs (20 atoms): 27 s (25 k-points) and 45 s (64 k-points) on 4 vCPUs (AMD EPYC).", "r²SCAN single point with band energies (20 atoms, 49 k-points, bands at 37 k-points): 37 s on 16 vCPUs (AMD EPYC).", "r²SCAN single point with band energies (20 atoms, 49 k-points, bands at 6 k-points): 51 s on 4 vCPUs (AMD EPYC).", "r²SCAN+SOC single point with band energies, 4 runs (20 atoms, 49 k-points): from 52 s (bands at 4 k-points) to 2.2 min (bands at 27 k-points) on 16 vCPUs (Intel Xeon), summing to 6.0 min.", "r²SCAN+SOC single point with band energies (20 atoms, 49 k-points, bands at 88 k-points): 4.3 min on 16 vCPUs (Intel Xeon).", "BoltzTraP2, band interpolation and Boltzmann transport, 3 runs (20 atoms, 40 bands): from 38 s (56 irreducible k-points) to 2.6 min (104 irreducible k-points) on 4 vCPUs (Intel Xeon), summing to 5.5 min.", "Together these used 3.4 vCPU-hours."]}}